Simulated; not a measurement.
{"formula": "Tl2SiS3", "space_group": "P-1", "property": "electronic permittivity and Born charges", "method": {"name": "HSE06 perturbation theory, with the ions held, on the structure from r²SCAN+rVV10", "program": "dft", "known_error": "In our tests of HSE06 on 19 crystals without moments, the electronic permittivity was typically 2% from the measured one, and at worst 35% too low."}, "notes": ["The indices and the reflectance, at normal incidence, hold well below the gap and above the vibrations, and the polarisability is by Clausius and Mossotti's relation. A single permittivity is a mean over directions, and the single index and the reflectance follow from the mean electronic permittivity. The principal indices are listed lowest first, and the birefringence is their spread.", "Tensors have x along a and y in the plane of a and b, and a Born tensor is that of the atom at its site's listed position, with a row for each direction of the field. An element's sites are numbered in the structure's order.", "The structure's stability wasn't tested in HSE06.", "The values leave out spin–orbit coupling.", "The remaining notes are on the crystal's structure and ground state.", "The gap in r²SCAN+rVV10 is typically 20 to 30% too narrow, by our tests.", "With spin–orbit coupling a gap in r²SCAN+rVV10 is usually too narrow, so it needn't be nearer the real one than the gap without."], "caution": "The crystal's structure or ground state is in some doubt; see the notes after the results.", "values": {"electronic_permittivity": 6.07, "refractive_index": 2.46, "principal_refractive_indices": [2.387, 2.415, 2.583], "birefringence": 0.196, "reflectance_below_the_gap": 0.179, "electronic_polarisability_Å3_per_formula_unit": 23.2, "electronic_permittivity_tensor": [[5.8, -0.01, -0.3], [-0.01, 5.83, 0.06], [-0.3, 0.06, 6.56]], "born_charges_e": [{"site": "Tl1", "mean": 2.0, "tensor": [[1.91, 0.15, -0.03], [0.08, 2.03, 0.03], [-0.03, -0.01, 2.06]]}, {"site": "Tl2", "mean": 2.01, "tensor": [[1.64, 0.11, -0.33], [0.12, 2.0, 0.17], [-0.4, 0.25, 2.39]]}, {"site": "Si", "mean": 2.52, "tensor": [[2.79, -0.54, -0.25], [-0.29, 1.43, 0.04], [-0.3, -0.04, 3.33]]}, {"site": "S1", "mean": -2.36, "tensor": [[-2.59, 0.07, -0.05], [0.08, -1.78, 0.14], [0.34, 0.03, -2.71]]}, {"site": "S2", "mean": -2.36, "tensor": [[-2.33, 0.18, 0.11], [0.16, -2.11, -0.2], [-0.14, -0.1, -2.64]]}, {"site": "S3", "mean": -1.8, "tensor": [[-1.41, 0.03, 0.55], [-0.14, -1.57, -0.19], [0.53, -0.14, -2.42]]}]}, "structure": {"cell": {"a": 6.549, "b": 6.681, "c": 8.328, "alpha": 68.2, "beta": 90.86, "gamma": 68.52}, "sites": [["Tl", "2i", 0.0592, 0.1115, 0.1713], ["Tl", "2i", 0.3112, 0.2574, 0.6098], ["Si", "2i", 0.4538, 0.4318, 0.1789], ["S", "2i", 0.1277, 0.5076, 0.2269], ["S", "2i", 0.2996, 0.7474, 0.5977], ["S", "2i", 0.479, 0.7511, 0.9962]], "relaxed_in": "r²SCAN+rVV10", "starting_structure": "a calculated one from the Materials Project"}, "ground_state": {"method": "r²SCAN+rVV10", "program": "dft", "energy_above_hull_meV_per_atom": 0, "magnetic_order": "none"}, "notes_on_the_results": {"notes": ["The remaining notes are on the crystal's structure and ground state.", "Learned potentials relaxed some other structures of this formula and put them higher, and DFT didn't calculate them, so one may still be lower."]}, "run_times": {"this_property": ["HSE06 single point (12 atoms, 18 k-points): 12 s on 16 vCPUs (AMD EPYC).", "HSE06 DFPT permittivity and Born charges with their ground state (12 atoms, 18 k-points, further k-points of its own for the field's response): 10 min on 16 vCPUs (AMD EPYC).", "Together these used 2.8 vCPU-hours."]}}